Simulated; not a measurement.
{"material": "amorphous Zr₀.₆Si₀.₄O₁.₄₅N₀.₃₆ on 4H-SiC", "family": "amorphous insulators on GaN and silicon carbide", "design": {"channel": "4H-SiC", "host": "Zr", "guest": "Si", "share": 0.4, "nitrogen": 0.2}, "what": "band alignment of amorphous Zr₀.₆Si₀.₄O₁.₄₅N₀.₃₆ on 4H-SiC(0001)", "method": "The line-up is the mean of 10 stacks in r²SCAN, and the insulator's edges are the median of 6 vibrating cells in dielectric-dependent PBE0. All were quenched with the learned potential PET-MAD. The channel's edges are HSE06's, with spin–orbit coupling. The code is our DFT code, but for the channel's lattice and spin–orbit shift and the permittivity, which are VASP's. The interfaces are abrupt, with no interlayer. A stack has a gap if r²SCAN gives it over 0.3 eV at its one k-point. The others are averaged in, and the barriers are unsound if they are the majority. The optical permittivity is from r²SCAN in VASP.", "check_against_measurements": {"summary": "Barriers for holes were compared with 18 photoemission values from three groups, mostly of simple oxides on GaN. A change of insulator within one group's values was 0.63 eV off, against 1.03 eV for predicting no change, but among the metal oxides alone it was hardly better than predicting no change. Barriers for electrons failed the same check (1.6 eV off, no better than no change), and oxynitrides, the interface's own dipole and the other properties are unchecked.", "properties": {"barrier for holes": {"bar": "missed, with an error in a change of 0.63 eV, where 0.5 was allowed and predicting no change gives 1.03", "least_change_taken_as_resolved": "0.65 eV"}}, "failed": {"barrier for electrons": "an error in a change of 1.63 eV, against a bar of 0.50 and 1.60 for predicting no change"}}, "known_limit": "Against 12 measured cases on GaN and SiC, ten of this method's conduction edges were within about 0.8 eV, as often high as low. MgO's was about 3 eV too low, and that of an oxide of Al and Ti 1.5 eV too high. So a change in the barrier for electrons between insulators was no better than predicting none.", "caveats": ["By our own rule, a cell is partly crystallised if its cations' strongest Bragg peak is over half a perfect crystal's. Glassy ones have 0.15 to 0.4 of it, and some lie between.", "The hybrid's gaps of these glasses can miss those of real films by about 2 eV either way. Silica's is 9.9 eV against a measured 8.9 (Afanas'ev and Stesmans, 2000), and MgO's barriers on GaN are 2.3 eV for holes and 0.1 for electrons, against a measured 1.2 and 2.8 (Supardan and colleagues, 2019)."], "percent_of_stacks_with_a_gap": 100.0, "channel_gap_ev": 3.137, "values": {"electron_barrier_ev": 0.931, "hole_barrier_ev": 1.339, "insulator_gap_ev": 5.406, "density_g_cm3": 4.093, "optical_permittivity": 3.92}, "standard_errors_of_sampling": {"electron_barrier_ev": 0.174, "hole_barrier_ev": 0.12, "insulator_gap_ev": 0.244, "density_g_cm3": 0.039, "optical_permittivity": 0.063}, "partly_crystallised_but_counted_with_the_rest": {"stacks": "0 of 10", "cells_of_the_glass": "0 of 6"}, "definitions": "The barrier for holes is the channel's valence edge less the insulator's, and that for electrons is the insulator's conduction edge less the channel's. By our own rule, the glass's valence edge passes over one filled level for every 20 anions, which in oxides usually puts it 0.2 to 0.7 eV under the highest, and with nitrogen can put it further. Its conduction edge passes over up to as many empty levels that are spread over fewer than ten atoms.", "run_times": ["r²SCAN and HSE06 on the channel's crystal in our DFT code (8 atoms): 8 s on 16 vCPUs (Intel Xeon).", "melt, quench and vibrations of the glass with PET-MAD, 6 runs (107 atoms): 1,816 to 1,917 s each on 4 vCPUs (AMD EPYC).", "r²SCAN relaxation of the glass in our DFT code, 6 runs (107 atoms): 194 to 818 s each on 16 vCPUs (Intel Xeon).", "levels of the glass in our DFT code, once with HSE06 and twice with dielectric-dependent PBE0, 6 runs (107 atoms): 293 to 1,226 s each on 16 vCPUs (Intel Xeon).", "melt and quench of the insulator on the channel with PET-MAD, 10 runs (278 atoms): 1,260 to 1,897 s each on 16 vCPUs (AMD EPYC).", "r²SCAN relaxation of the stack in our DFT code, 10 runs (374 atoms): 201 to 649 s each on 16 vCPUs (Intel Xeon)."]}